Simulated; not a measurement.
{"formula": "LiNb(PO4)2", "space_group": "C2/m", "property": "electric field gradients and quadrupole couplings", "method": {"name": "r²SCAN", "program": "dft", "known_error": "In our tests on 74 crystals, 83 quadrupole couplings of various elements lay typically 10% from the measured ones, and within 25% four times in five, though small ones can be far off."}, "notes": ["The gradients are for atoms at rest. Vzz is the tensor's principal value of largest size. A coupling is the size of eQVzz/h, for the isotope's tabulated quadrupole moment Q (Stone, IAEA, INDC(NDS)-0833, 2021). A site's number counts its element's sites in the structure's order.", "The remaining notes are on the crystal's structure and ground state.", "In a wide-gap oxide of Ti, V, Nb, Ta, Mo or W, the gap in r²SCAN is typically 0 to 15% below the measured edge of absorption, by our tests."], "structure": {"cell": {"a": 8.688, "b": 5.276, "c": 9.185, "beta": 107.2}, "sites": [["Li", "2a", 0, 0, 0], ["Nb", "2c", 0, 0, 0.5], ["P", "4i", 0.2879, 0, 0.3099], ["O", "4i", 0.1864, 0, 0.4242], ["O", "4i", 0.1862, 0, 0.1492], ["O", "8j", 0.1008, 0.2647, 0.6501]], "relaxed_in": "r²SCAN", "starting_structure": "a calculated one from the Alexandria database"}, "values": {"sites": {"Li": {"Vzz_1e21_V_per_m2": -0.52, "asymmetry": 0.0, "isotope": "7Li", "quadrupole_coupling_size_MHz": 0.507, "highest_NQR_line_MHz": 0.254}, "Nb": {"Vzz_1e21_V_per_m2": 3.23, "asymmetry": 0.47, "Vzz_axis": "at 83° to its shortest bond (to O)", "isotope": "93Nb", "quadrupole_coupling_size_MHz": 25.0, "highest_NQR_line_MHz": 4.09}, "P": {"Vzz_1e21_V_per_m2": -4.61, "asymmetry": 0.27}, "O1": {"Vzz_1e21_V_per_m2": 9.3, "asymmetry": 0.02, "isotope": "17O", "quadrupole_coupling_size_MHz": 5.76, "highest_NQR_line_MHz": 1.73}, "O2": {"Vzz_1e21_V_per_m2": 8.02, "asymmetry": 0.04, "isotope": "17O", "quadrupole_coupling_size_MHz": 4.96, "highest_NQR_line_MHz": 1.49}, "O3": {"Vzz_1e21_V_per_m2": 9.49, "asymmetry": 0.05, "isotope": "17O", "quadrupole_coupling_size_MHz": 5.87, "highest_NQR_line_MHz": 1.76}}}, "ground_state": {"method": "r²SCAN", "program": "dft", "energy_above_hull_meV_per_atom": 46, "magnetic_order": "none"}, "notes_on_the_results": {"notes": ["By Löwdin's projections, Nb's d orbitals hold 2.89 electrons, and dxy + dx²−y² − (dxz + dyz)/2 − dz² is +0.04, with z along the axis of Vzz. These counts move charge from anions to cations, so they compare only between sites with like neighbours, and to about 0.03 electron. A positive imbalance makes Vzz more positive, but uneven p orbitals, which aren't counted, often outweigh it."]}, "run_times": {"this_property": ["r²SCAN single point with electric field gradients (12 atoms, 192 k-points): 18 s on 4 vCPUs (Intel Xeon).", "r²SCAN single point (12 atoms, 192 k-points): 28 s on 4 vCPUs (Intel Xeon).", "Together these used 3.1 vCPU-minutes."]}}